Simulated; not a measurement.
{"formula": "Rb3NpO4(OH)2·3H2O", "space_group": "C2/c", "property": "electronic permittivity and Born charges", "method": {"name": "HSE06 perturbation theory, with the ions held, on the structure from r²SCAN", "program": "dft", "known_error": "In our tests of HSE06 on 19 crystals without moments, the electronic permittivity was typically 2% from the measured one, and at worst 35% too low, but no tested crystal was molecular or hydrogen-bonded or had Pa or a heavier actinide."}, "notes": ["The indices and the reflectance, at normal incidence, hold well below the gap and above the vibrations, and the polarisability is by Clausius and Mossotti's relation. A single permittivity is a mean over directions, and the single index and the reflectance follow from the mean electronic permittivity. The principal indices are listed lowest first, and the birefringence is their spread.", "Tensors have x along a and y in the plane of a and b, and a Born tensor is that of the atom at its site's listed position, with a row for each direction of the field. An element's sites are numbered in the structure's order.", "The structure's stability wasn't tested in HSE06.", "The values leave out spin–orbit coupling.", "The remaining notes are on the crystal's structure and ground state.", "Where empty 5f levels set the gap, that in r²SCAN can be far narrower than a hybrid functional's, and we haven't tested it against measurement.", "With spin–orbit coupling a gap in r²SCAN is usually too narrow, so it needn't be nearer the real one than the gap without."], "structure": {"cell": {"a": 12.204, "b": 11.001, "c": 7.824, "beta": 92.11}, "sites": [["Rb", "4e", 0, 0.0612, 0.25], ["Rb", "8f", 0.2, 0.4081, 0.4575], ["Np", "4c", 0.25, 0.25, 0], ["O", "4e", 0, 0.5126, 0.25], ["O", "8f", 0.0744, 0.3458, 0.9959], ["O", "8f", 0.0766, 0.1764, 0.5715], ["O", "8f", 0.1872, 0.117, 0.876], ["O", "8f", 0.2211, 0.1745, 0.2079], ["H", "8f", 0.0179, 0.2388, 0.5568], ["H", "8f", 0.0299, 0.4313, 0.842], ["H", "8f", 0.0561, 0.3896, 0.0987], ["H", "8f", 0.1028, 0.1764, 0.6909]], "relaxed_in": "r²SCAN", "starting_structure": "a calculated one from the Materials Project"}, "values": {"electronic_permittivity": 2.53, "refractive_index": 1.59, "principal_refractive_indices": [1.547, 1.595, 1.631], "birefringence": 0.084, "reflectance_below_the_gap": 0.052, "electronic_polarisability_Å3_per_formula_unit": 21.2, "electronic_permittivity_tensor": [[2.42, 0, 0.08], [0, 2.54, 0], [0.08, 0, 2.63]], "born_charges_e": [{"site": "Rb1", "mean": 1.34, "tensor": [[1.41, 0, 0.02], [0, 1.38, 0], [-0.05, 0, 1.23]]}, {"site": "Rb2", "mean": 1.29, "tensor": [[1.16, -0.07, -0.03], [-0.06, 1.34, 0.04], [-0.02, 0.03, 1.37]]}, {"site": "Np", "mean": 4.52, "tensor": [[3.62, 0.57, 0.07], [0.59, 4.71, -0.01], [0.25, 0.24, 5.23]]}, {"site": "O1", "mean": -1.43, "tensor": [[-1.09, 0, -0.35], [0, -1.39, 0], [-0.26, 0, -1.81]]}, {"site": "O2", "mean": -1.52, "tensor": [[-1.95, 0.33, -0.2], [0.39, -1.49, 0.06], [-0.22, 0.1, -1.11]]}, {"site": "O3", "mean": -1.21, "tensor": [[-1.41, 0.31, -0.32], [0.17, -1.05, 0.1], [-0.32, 0.23, -1.16]]}, {"site": "O4", "mean": -1.59, "tensor": [[-1.19, -0.49, -0.55], [-0.54, -2.02, -0.82], [-0.63, -0.9, -1.57]]}, {"site": "O5", "mean": -1.49, "tensor": [[-0.86, -0.15, 0.35], [-0.19, -1.2, 0.86], [0.41, 0.87, -2.42]]}, {"site": "H1", "mean": 0.64, "tensor": [[0.93, -0.56, 0.24], [-0.41, 0.68, -0.21], [0.24, -0.23, 0.31]]}, {"site": "H2", "mean": 0.69, "tensor": [[0.45, -0.34, 0.45], [-0.28, 0.64, -0.58], [0.34, -0.5, 0.98]]}, {"site": "H3", "mean": 0.43, "tensor": [[0.31, -0.15, -0.19], [-0.12, 0.51, 0.24], [-0.14, 0.21, 0.46]]}, {"site": "H4", "mean": 0.54, "tensor": [[0.59, -0.08, 0.38], [0.05, 0.24, 0.02], [0.38, -0.19, 0.81]]}]}, "ground_state": {"method": "r²SCAN", "program": "dft", "energy_above_hull_meV_per_atom": 0, "magnetic_order": "none"}, "run_times": {"this_property": ["HSE06 single point (42 atoms, 12 k-points): 2.9 min on 16 vCPUs (Intel Xeon).", "HSE06 DFPT permittivity and Born charges with their ground state (42 atoms, 12 k-points): 14 min on 32 vCPUs (Intel Xeon).", "Together these used 8.3 vCPU-hours."]}}